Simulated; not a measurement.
{"formula": "Pb5Zr4TiO15", "space_group": "Cm", "property": "point defect", "of": {"defect": "Pb on Zr's site", "site": ["Zr", "2a", 0.4455, 0, 0.1115]}, "method": {"name": "r²SCAN supercell at one k-point, searched from several starting structures in PBEsol, relaxed in VASP, given its energies by single points in our DFT code, corrected for its size, and set against HSE06's band edges", "program": "VASP 6.6.1 for the supercells' structures, with our DFT code for their energies, our DFT code for the band edges and the permittivity, and pydefect 0.10.1 for the correction", "known_error": "This sort of defect wasn't checked systematically, but donors' levels deeper than 0.1 eV were 0.4 eV from measured ones on average, and anion vacancies' 0.6 eV; formation energies were 0.5 eV off for Schottky and Frenkel pairs, nearly all in halides, and a like calculation of neutral oxygen vacancies was 0.8 eV off. All those tests but the oxygen vacancies' had VASP's energies for the supercells, and not our DFT code's. The cells weren't relaxed again in our DFT code, which would usually change the energies only slightly. A capture's relaxation and emission peak are more sensitive to that."}, "notes": ["An electron that might trap itself beside it wasn't sought. Only the nearest neighbours are listed, so longer bonds may be left out. In such a compound of Pb and Ti, HSE06's gap may be too wide as well as too narrow, and the levels' depths err with it. The edges' error also passes into the formation energies of charged states, and of those with a shallow or localised carrier.", "The remaining notes are on the crystal's structure and ground state.", "In a wide-gap oxide of Ti, V, Nb, Ta, Mo or W, the gap in r²SCAN is typically 0 to 15% below the measured edge of absorption, by our tests.", "With spin–orbit coupling a gap in r²SCAN is usually too narrow, so it needn't be nearer the real one than the gap without."], "caution": "Some of these results are doubtful; see the notes after them.", "values": {"host_band_gap_eV": 3.99, "stable_charges": null, "transition_levels": [{"charges": "0/-2", "above_valence_band_eV": 2.27, "below_conduction_band_eV": 1.73}], "formation_energy_with_fermi_level_at_valence_band_top_eV": {"0": 0.76, "-1": 3.46, "-2": 5.29}, "formation_energy_with_fermi_level_in_mid_gap_eV": 0.76, "growth_for_these_energies": {"favours_the_defect": "most", "chemical_potentials_from_elements_at_0_K_eV": {"Pb": -1.4, "Zr": -9.03}, "in_equilibrium_with": ["the phases into which the crystal would decompose, in its place", "O₂ gas at 1000 K and 1 bar", "solid PbO from the Materials Project", "solid ZrO₂ from the Materials Project"]}, "opposite_growth": {"chemical_potentials_from_elements_at_0_K_eV": {"Pb": 0.0, "Zr": -6.24}, "in_equilibrium_with": ["the phases into which the crystal would decompose, in its place", "elemental Pb", "solid PbO from the Materials Project", "solid ZrO₂ from the Materials Project"], "adds_to_formation_energy_eV": 1.4}, "capture_of_a_carrier": {"charge_before": -1, "captures": "electron", "zero_phonon_line_eV": 2.16, "relaxation_energy_eV": 1.12, "mean_phonon_energy_meV": 61, "huang_rhys_factor": null, "classical_barrier_to_nonradiative_capture_eV": 0.24, "emission_peak_if_radiative_eV": 1.04, "emission_width_at_300_K_eV": 0.68}}, "structure": {"cell": {"a": 5.959, "b": 5.865, "c": 20.567, "beta": 90.74}, "sites": [["Pb", "2a", 0, 0, 0], ["Pb", "2a", 0.0004, 0, 0.204], ["Pb", "2a", -0.0019, 0, 0.7963], ["Pb", "2a", -0.0017, 0, 0.408], ["Pb", "2a", 0.9945, 0, 0.5936], ["Zr", "2a", 0.4425, 0, 0.704], ["Zr", "2a", 0.4457, 0, 0.315], ["Zr", "2a", 0.4443, 0, 0.9077], ["Zr", "2a", 0.4455, 0, 0.1115], ["Ti", "2a", 0.468, 0, 0.5099], ["O", "2a", 0.3956, 0, 0.6049], ["O", "2a", 0.4003, 0, 0.0126], ["O", "2a", 0.4, 0, 0.421], ["O", "2a", 0.3993, 0, 0.8088], ["O", "2a", 0.402, 0, 0.2165], ["O", "4b", 0.1554, 0.2525, 0.5147], ["O", "4b", 0.1613, 0.2368, 0.7122], ["O", "4b", 0.1637, 0.2364, 0.1196], ["O", "4b", 0.1655, 0.2375, 0.3231], ["O", "4b", 0.1624, 0.2363, 0.9157]], "relaxed_in": "r²SCAN", "starting_structure": "a calculated one from the Materials Project"}, "ground_state": {"method": "r²SCAN", "program": "our DFT code", "energy_above_hull_meV_per_atom": 34, "magnetic_order": "none"}, "notes_on_the_results": {"notes": ["Charges from +4 to −2 were calculated, in a supercell of 125 atoms whose images lie 9.3 Å apart. There, at one mean-value k-point, away from Γ, VASP relaxed 26 defect structures with PBEsol, and then, with r²SCAN, the best at each charge that the defect held. A relaxation stops, often at its first step in the second functional, once it is predicted to gain under 4 meV more in the first or 8 meV in the second, and that gain is counted. One that runs out of steps may have up to 50 meV left. The size correction (after Kumagai and Oba) uses a static permittivity of 22 to 62 by axis. Of three sites it is on the one that is lowest at a charge of 0, by 0.01 and 0.01 eV in PBEsol. Its other charges were started only there, and on another site its levels may differ. Of the four sites that Zr has, only three were calculated.", "Aligned by the mean electrostatic potential, HSE06's valence-band top lies 0.44 eV below r²SCAN's, and its conduction-band bottom 0.24 eV above r²SCAN's, whose gap is 3.31 eV with the supercell's settings. These values leave out spin–orbit coupling, which narrows the ground state's gap by 0.20 eV. Unless it is said below, a deep level stays put while those edges move, so its depth changes by that edge's shift.", "The formation energies and levels are from single points in our DFT code with r²SCAN, at the same k-point, on the structures that VASP relaxed: the perfect cell's and the defect's at charges of +4, +3, +2, +1, 0, −1 and −2, and also as the trapped hole distorts it. The elements' energies are our DFT code's too, as the chemical potentials are. The structures, the spins, the orbitals that decide which states count and the relaxation that follows a capture are VASP's. So are r²SCAN's own gap and band edges above, and the energy by which the perfect crystal traps a carrier, which therefore compares only roughly with the energies here.", "The level (0/−2) takes more than one electron at once (negative U), and there the charge −1 lies 0.43 eV higher.", "At a charge of 0, it has 6 O at 2.09 to 2.20 Å, where Zr had 6 O at 2.03 to 2.19 Å. At a charge of −2, it has 6 O at 2.31 to 2.53 Å, where Zr had 6 O at 2.03 to 2.19 Å, and lies 0.3 Å off the site, and 3 O atoms have moved 0.7 to 0.8 Å off their sites. At a charge of +1 the defect has the localised hole. 68% of its orbital is on one O, with 18% in all on two more O nearby. The first O's 2 bonds to Pb, of 2.09 to 2.43 Å, lengthen by between 0.08 and 0.37 Å, and its bond to Zr, of 2.16 Å, lengthens by 0.04 Å. The O moves 0.20 Å relative to those neighbours.", "At a charge of +2 it or the atoms near it can rearrange, but the best such structure that was found misses being stable by 0.11 eV where it comes nearest: it has 6 O at 2.04 to 2.45 Å, where Zr had 6 O at 2.03 to 2.19 Å, and lies 0.3 Å off the site, and one O atom has moved 1.6 Å off its site, and two O have formed a bond of 1.50 Å.", "These energies put the crystal 34 meV per atom above its competing phases of other formulas, so it is taken as level with them, which narrows the chemical potentials' range or fixes them.", "At a charge of −1 the defect can capture an electron from the conduction-band bottom, which frees 2.16 eV. The atoms then move, by 5.2 amu^½ Å in mass-weighted distance, and give 1.12 eV to phonons, so the emission peaks at 1.04 eV. Of that relaxation, 0.19 eV is the correction for the cell's size, mostly for the ions' polarisation beyond it. The motion and its forces are only those within the cell. By the forces that set off that motion, the phonons' mean energy is 61 meV, and so the Huang–Rhys factor is 18. That makes the band 0.61 eV wide at half its height in the cold, and 0.68 eV at 300 K. The two states' parabolas cross 0.24 eV up, which is the classical barrier to capture without light. Any error in HSE06's gap passes into these energies. This capture is at the level (−1/−2), 1.83 eV above the valence-band top and 2.16 eV below the conduction-band bottom. That isn't among the levels above, since the state at a charge of −1 misses being stable by 0.43 eV where it comes nearest. In that state, with one unpaired electron and 69% of the atoms' spin on one Pb and three O, it has 6 O at 2.21 to 2.38 Å, where Zr had 6 O at 2.03 to 2.19 Å. Stiff modes rule the phonons' mean energy, and far softer ones the atoms' motion, so that Huang–Rhys factor can't be trusted. The electron is taken from its band's edge, though by this method it first traps itself in this crystal, by 0.76 eV, which would lower the zero-phonon line by as much. In our tests in GaN, this method's emission peaks were 0.15 to 0.9 eV too low.", "These further numbers aren't settled. A state at a charge of +4 isn't counted, since this method can't put a further, loosely held hole on the same footing as the trapped first one. If it is counted, then by r²SCAN's own states, at +4, +3, +2, +1, 0, −1 and −2, without the trapped one, (+4/0) lies 0.26 eV above the valence-band top.", "A hole traps itself beside it by 0.11 eV, and in the perfect crystal by perhaps 0.29 eV, both by VASP, so the defect hardly binds it, and the energy and levels at a charge of +1 aren't counted.", "These numbers aren't settled, and are only for information. With the Fermi level at the valence-band top, the formation energy came out at 0.78 eV at a charge of +2 and 0.68 eV at +1. A localised carrier's energy is from an orbital of the distorted cell without it, and moves with its band edge from r²SCAN to HSE06. Counted from the valence-band top, the runs put the level (+1/0) at 0.08 eV.", "O₂ is taken as no richer than at 1000 K and 1 bar, and all else is at 0 K. With the Fermi level less than 1.35 eV below the conduction-band bottom its energy is below zero, so it would form until it had pushed the Fermi level back.", "With two or more holes, this defect may have a lower structure than the search found, since the atoms around it can then bond or move in more ways than were tried. So the values that this is likeliest to change aren't given, and the others are for the structures that were found."]}, "run_times": {"this_property": ["Our DFT code, r²SCAN single point, 10 runs: from 38 s (25 atoms, 32 k-points) to 5.2 min (125 atoms, 1 k-point, spin-polarised, charged cell) on 4 vCPUs (Intel Xeon), summing to 29 min.", "Our DFT code, HSE06 single point with band energies (25 atoms, 25 k-points, bands at 4 k-points): 3.2 min on 16 vCPUs (AMD EPYC).", "Our DFT code, r²SCAN single point with band energies, 2 runs (25 atoms, 50 k-points): 32 s (bands at 4 k-points) and 33 s (bands at 15 k-points) on 4 vCPUs (Intel Xeon).", "Our DFT code, r²SCAN DFPT Γ-point phonons, permittivity and Born charges with their ground state (25 atoms, 32 k-points, further k-points of its own for the field's response): 6.8 min on 4 vCPUs (Intel Xeon 6975P-C).", "pydefect, finite-size charge corrections, 34 runs: 3 to 13 s each on 4 vCPUs, summing to 2.4 min.", "Its runs, timed or not, include those on the perfect crystal, and any on an element, but not those behind its hull of competing phases."]}}